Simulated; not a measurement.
{"formula": "Ba2CdNpS5", "space_group": "Cmc2_1", "property": "Mössbauer parameters", "of": {"nucleus": "237Np"}, "method": {"name": "r²SCAN+rVV10", "program": "dft", "known_error": "In our tests its isomer shifts missed 6 measured ones by 6 mm/s on average, of a range of 92."}, "notes": ["The parameters are for atoms at rest. They are calculated with harder PAW data than usual. Velocities are for the γ ray of 59.54 keV. The coupling is eQVzz, for the ground level's tabulated quadrupole moment Q of +3886 mb (Stone, IAEA, INDC(NDS)-0833, 2021).", "The isomer shift is against NpAl₂, from the density at the nucleus by a straight line that is fitted to the measured shifts of 6 sites. So few sites, of which only one is in a metal, make the known error itself unsure. The one of Np(VI) was missed by 16 mm/s when it was left out of the fit. We haven't compared this nucleus's calculated couplings with measured ones.", "Spin–orbit coupling is left out, which can move the gradients at and beside Np. In our tests it moved some heavy elements' by next to nothing, and Bi's in Bi₂Se₃ by over half.", "The gradients are those of the magnetic state, whose order, uneven filling of the orbitals or slight distortion can give a site a gradient or an asymmetry that the structure's symmetry forbids.", "The remaining notes are on the crystal's structure and ground state.", "A partly filled 5f shell has several states in r²SCAN, and a calculation can end in one that is up to 0.1 eV per atom above the lowest, with another gap and another ranking of the magnetic orders.", "The ground state's moments on neptunium are the spins alone, without the orbital moments that spin–orbit coupling brings. The real moments on neptunium, and their order, may be quite different, or they may vanish.", "r²SCAN puts the filled 5f levels of neptunium too high and the empty ones too low, so the real gap may be much wider than r²SCAN's.", "With spin–orbit coupling a gap in r²SCAN+rVV10 is usually too narrow, so it needn't be nearer the real one than the gap without.", "r²SCAN+rVV10 can choose the wrong magnetic order, or give one to a crystal that really has none."], "caution": "The crystal's structure or ground state is in some doubt; see the notes after the results.", "values": {"sites": {"Np": {"isomer_shift_mm_per_s": -2, "quadrupole_coupling_mm_per_s": null}}}, "structure": {"cell": {"a": 4.178, "b": 17.809, "c": 12.864}, "sites": [["Ba", "4a", 0, 0.109, 0], ["Ba", "4a", 0, 0.1285, 0.376], ["Cd", "4a", 0, 0.457, 0.2366], ["Np", "4a", 0, 0.2076, 0.6721], ["S", "4a", 0, 0.0579, 0.6299], ["S", "4a", 0, 0.2862, 0.035], ["S", "4a", 0, 0.3076, 0.3117], ["S", "4a", 0, 0.3549, 0.6844], ["S", "4a", 0, 0.4955, 0.9144]], "relaxed_in": "r²SCAN+rVV10", "starting_structure": "a calculated one from the Alexandria database"}, "ground_state": {"method": "r²SCAN+rVV10", "program": "dft", "energy_above_hull_meV_per_atom": 0, "magnetic_order": "ferromagnetic", "kind_of_order_is_decided_in_this_method": false}, "notes_on_the_results": {"notes": ["At Np the calculation gives a quadrupole coupling eQVzz of +30.61 mm/s, from Vzz = +15.6 at 82° to its shortest bond (to S) and η = 0.26, with Vzz in 10²¹ V/m².", "No quadrupole coupling is given as a value, since the f shell may be partly filled, and this calculation can't be relied on for which of its orbitals are filled.", "No hyperfine field is given, since at Np it usually comes mostly from the 5f electrons' orbital moment, which needs spin–orbit coupling.", "The remaining notes are on the crystal's structure and ground state.", "The magnetic order is undecided, since the lowest states are too close to rank with confidence.", "The gap depends on the order: in r²SCAN+rVV10 and on the same k-points, another state, with opposed spins and no net moment, has a gap that is 0.08 eV wider."]}, "run_times": {"this_property": ["r²SCAN+rVV10 single point with electric field gradients (18 atoms, 160 k-points, spin-polarised, 800 eV cutoff): 14 min on 16 vCPUs (Intel Xeon)."]}}